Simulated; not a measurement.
{"formula": "Ag2HgSnTe4", "space_group": "I-42m", "property": "optical response and colour of a metal", "method": {"name": "r²SCAN+rVV10", "program": "dft", "known_error": "In our tests on 21 metals, its reflectance near 633 nm missed the measured one by 4 percentage points in the median, but by 19 to 28 in copper, TiN and AuAl₂, and in an earlier test by 38 in VN."}, "notes": ["The spectrum is that of independent particles, without local fields or spin–orbit coupling. The free electrons' damping isn't calculated, but taken as 0.1 eV. The transitions between bands are smeared by 0.1 eV, and their lifetimes, which would smooth peaks and dips, are left out.", "A reflectance is a flat surface's at normal incidence, and the colour is that of its mirror reflection in daylight. They and ε are means over polarisations. The film is free-standing and has that mean ε, and the sunlight is AM1.5G. The sphere is far smaller than the wavelength, and a value for a range is a mean over photon energy. The dip is the lowest clear local minimum from 390 to 750 nm, and its place is only rough.", "r²SCAN+rVV10 puts the filled d bands of Ag too high, so any transitions from them begin too low, in a true metal by some tenths of an eV.", "The remaining notes are on the crystal's structure and ground state.", "r²SCAN+rVV10 puts Cu's and Ag's filled d levels too high, so such a compound's gap is typically 0.6 to 1.1 eV too narrow, and can close."], "caution": "Some of these results are doubtful; see the notes after them.", "structure": {"cell": {"a": 6.433, "c": 12.883}, "sites": [["Ag", "4d", 0, 0.5, 0.25], ["Hg", "2a", 0, 0, 0], ["Sn", "2b", 0, 0, 0.5], ["Te", "8i", 0.2457, 0.2457, 0.3706]], "relaxed_in": "r²SCAN+rVV10", "starting_structure": "a calculated one, made by putting other elements into a structure from the Materials Project or the Crystallography Open Database and relaxing it with the learned potential PET-OMat"}, "values": {"unscreened_plasma_energy_of_free_electrons_eV": null, "polarisation_of_plasmon_and_onset": "none, as they are those of the mean ε", "lowest_plasmon_eV": null, "interband_onset_eV": null, "reflectance_percent": {"450 nm": 31, "550 nm": 28, "633 nm": 30, "650 nm": 30}, "permittivity_at_633_nm": {"ε1": 7.3, "ε2": 6.3}, "dip_in_reflectance": {"wavelength_nm": 550, "reflectance_percent": 28}, "interband_ε2": {"0.5 eV": 4.0, "0.75 eV": 4.7, "1 eV": 6.4, "1.25 eV": 9.2, "1.5 eV": 8.4, "2 eV": 6.2, "3 eV": 7.1, "5 eV": 8.9}, "colour_CIELAB": {"L*": 60, "a*": 2, "b*": -3, "C*": 4}, "sunlight_absorbed_by_an_opaque_piece_percent": 67, "daylight_through_a_10_nm_film_percent": 54, "width_of_hyperbolic_range_eV": 0.0, "absorption_of_a_small_sphere_in_water_um2_per_um3": {"400 to 700 nm": 9.3, "700 to 1350 nm": 4.6}, "mean_interband_ε2_from_800_to_2500_nm": 6.7}, "ground_state": {"method": "r²SCAN+rVV10", "program": "dft", "energy_above_hull_meV_per_atom": 20, "magnetic_order": "none"}, "notes_on_the_results": {"notes": ["In this method it is a semimetal, whose few free carriers depend on how the Fermi level is smeared. Their plasma energy comes out about 0.1 eV, which is too rough to count as a value, and the plasmon gets none either.", "Up to 8 eV, the mean ε₂ of the transitions between bands has local peaks of 9.1 at 1.3 eV, 11 at 3.4 eV, 10 at 4.2 eV and 9.1 at 4.9 eV. It is already over 1 at 0.3 eV, the lowest energy that is looked at, so no onset is given.", "The absorption of a small sphere of it in water has no strong, clear peak between 0.5 and 5 eV, but rises to 45 μm² per μm³ by 5 eV. The sphere's plasmon needs ε₁ near −3.5 and a small ε₂.", "From 4.99 eV to 5.40 eV, ε₁ is negative for one polarisation and positive for another, and that is the widest of several such stretches. But to count as hyperbolic it has to be larger in size than ε₂ in both, and no such range is 0.05 eV wide. Within that stretch it comes nearest at 5.28 eV, where ε is 0.55 + 8.7i across c and −0.42 + 7.5i along c."]}, "run_times": {"this_property": ["r²SCAN+rVV10 single point with independent-particle optics (8 atoms, 245 k-points, 72 empty bands): 46 min on 4 vCPUs (AMD EPYC)."]}}